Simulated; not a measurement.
{"formula": "Sc2Al", "space_group": "P6_3/mmc", "property": "magnetic moments under pressure", "method": {"name": "r²SCAN, from cells of slightly less and more volume with the shape and atoms relaxed, at 0 K", "program": "dft", "known_error": "In our tests of r²SCAN on three strongly magnetic metals, the net moment's fall with pressure was within 12% of the measured one in two of them, but three times too small in YFe₂, and in 29 crystals whose d ln m/d ln V was 1 or more, another meta-GGA found no magnetic order in half, and typically differed by a factor of two in the rest."}, "caution": "The crystal's structure or ground state is in some doubt; see the notes after the results.", "values": {"log_moment_slope_with_log_volume": 0.74, "hydrostatic_bulk_modulus_GPa": 73.1}, "structure": {"cell": {"a": 4.891, "c": 6.163}, "sites": [["Sc", "2a", 0, 0, 0], ["Sc", "2c", "1/3", "2/3", 0.25], ["Al", "2d", "1/3", "2/3", 0.75]], "relaxed_in": "r²SCAN", "starting_structure": "a calculated one from the Open Quantum Materials Database"}, "ground_state": {"method": "r²SCAN", "program": "dft", "energy_above_hull_meV_per_atom": 0, "magnetic_order": "ferromagnetic", "kind_of_order_is_decided_in_this_method": false}, "notes_on_the_results": {"notes": ["With 2% less and more volume (steps of 0.02 in ln V), and the shape and atoms relaxed, in the same magnetic order, the pressure changes by +1.52 and −1.41 GPa, which is a bulk modulus of 73.1 GPa. Each 1% of volume changes a by 0.31% and c by 0.39%.", "The integral of the spin density's size, which is 0.29 μB per atom, changes by −1.51% when squeezed and by +1.44% when stretched, so d ln m/d ln V is 0.74. The net moment changes by −0.007 and +0.006 μB per formula unit.", "The remaining notes are on the crystal's structure and ground state.", "The crystal's relaxation began in space group Pnma with 12 atoms in the primitive cell, and ended within 0.03 Å of the higher symmetry of space group P6_3/mmc.", "The magnetic order is undecided, since the lowest states are too close to rank with confidence. DFT often gives a metal weak moments that the real one lacks, so this one's may not be real."]}, "run_times": {"this_property": ["r²SCAN relaxation in a fixed cell, 6 runs (12 atoms, 336 k-points, spin-polarised): from 17 s (1 step) to 60 s (3 steps) on 16 vCPUs, summing to 3.2 min."]}}